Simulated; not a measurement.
{"material": "amorphous SiO₂/largely crystalline HfO₂ with an oxide layer of 50% Ga and 50% Tc", "family": "dipole layers between amorphous silica and largely crystalline hafnia", "design": {"dopant": "Ga", "codopant": "Tc", "share": 50}, "added_cations_1e14_per_cm2": {"Ga": 3.63, "Tc": 3.63}, "method": "Learned potentials made this structure. NEP89 quenched the two films, and PET-MAD relaxed them, and then, with every mass set to 25 u, melted the middle of the stack at 5000 K, held it at 3200 K for 4.5 ps, cooled it to 1400 K in 9 ps and then to 100 K, and relaxed it. r²SCAN at 500 eV (PAW, Γ point, dipole correction) then relaxed it for up to 12 steps, towards 0.12 eV/Å. Atoms tagged 0 stayed where the potentials put them, and those tagged 2 moved as one body. The undoped stacks' and crystalline oxides' values were calculated beforehand in the DFT code, with the same PAW files. A threshold shift is the vacuum step of a blank, which is the same stack with a layer of HfO₂, less this stack's. In trials with Tc alone, no chain of bonds joined the silica to the hafnia in 8 of 11 cells. The shift of such a cell is that of two separate faces with the oxide between them, and not of a bonded gate stack.", "check_against_measurements": "This method missed its check: for six elements, differences between mean shifts were 0.32 V off, where 0.25 was allowed and predicting no change gives 0.44. That supports a large change's direction, and not its size. The other quantities are unchecked. No measured shift was compared for Ga. No measured shift was compared for Tc.", "limits": "There is no silicon channel, gate metal or fixed charge, and the layer was put at the interface by hand. The potentials have no explicit long-range electrostatics. PET-MAD's energies favour large dipoles more than r²SCAN's do, so it probably exaggerates differences between layers. The slab's free faces can set its gap. The melt's height is fixed by an assumed volume for each oxide, which the added thickness mostly repeats.", "note": "This is one small glass. Its step scatters from glass to glass by 0.6 to 1.2 V, depending on the layer, so only the mean of many is a prediction. A state's shares are as the DFT code divides it among the atoms, and another division would give other shares.", "zero_of_the_shifts": "The blank only adds HfO₂ to HfO₂, which should shift nothing, yet its vacuum step lies 0.26 ± 0.05 V from that of the stack with no layer, for an unknown cause. So the zero of these shifts is unsure by about that much, and those from the blank were mostly more negative than the measured ones. This layer's mean shift is negative from the blank and positive from the stack with no layer, so the calculation doesn't show which way it moves a threshold.", "threshold_shift_of_all_cells_V": {"mean": -0.066, "standard_error": 0.079, "cells": 108, "mean_from_the_stack_with_no_layer": 0.228}, "r2SCAN": {"vacuum_step_hafnia_less_silica_eV": -0.287, "slab_gap_eV": 1.767, "highest_filled_state_shares": {"Si": 0.0, "O": 0.95, "Hf": 0.05, "Ga": 0.0, "Tc": 0.0}, "lowest_empty_state_shares": {"Si": 0.0, "O": 0.5, "Hf": 0.01, "Ga": 0.01, "Tc": 0.48}, "threshold_shift_V": -0.675, "largest_force_left_eV_per_angstrom": 0.119, "dopants": {"Ga": {"effective_coordination_number": 3.84, "oxygen_bond_angstrom": 1.841, "share_of_its_oxygens_on_Si": 0.5, "share_of_its_oxygens_on_Hf": 0.14}, "Tc": {"effective_coordination_number": 3.92, "oxygen_bond_angstrom": 1.717, "share_of_its_oxygens_on_Si": 0.0, "share_of_its_oxygens_on_Hf": 0.25}}, "Si_O_Si_bridges": 44, "oxygens_on_one_Si": 7, "O_O_bonds": 0}, "structure_from_the_learned_potentials": {"cell_angstrom": [10.5, 10.5, 31.0], "elements": "Si O Si O O Si Si O Si O O O O Si O Si O O O O Si O Si O O Si Si Si O O O O Si O O Si O O O Si O O O Si O Si O O O O O O O Si Si O O O O O O O Si Si Si O Si O O Si O O Hf Hf Hf Hf Hf O O O Hf Hf O Hf Hf O O O O O O Hf O O O O O O Hf Hf O Hf O O O O O O Hf O O O Hf O Hf O Hf Hf O O O O O Hf O Hf O O O O O Hf Hf O Hf Hf O O O O O O O O O O O O Ga O Tc O O O Tc O O O O O Tc Ga O Ga O O Tc O O O O Ga", "tags": "1111001010010000000001011110000101010010101000101011001100011111111100112221222221112211211212121111121211121212221211212212121212211221211121221111111111111111111111111111", "positions_angstrom": [[7.022, 4.762, 9.319], [4.817, 2.944, 12.473], [1.265, 1.82, 12.622], [1.734, 3.366, 12.444], [0.617, 8.298, 5.986], [5.634, 7.336, 8.666], [5.365, 4.278, 11.758], [6.863, 6.361, 9.116], [9.527, 8.952, 13.359], [8.092, 10.269, 8.062], [0.619, 5.64, 6.121], [5.072, 7.93, 10.033], [3.835, 1.949, 5.495], [0.667, 4.243, 6.951], [4.625, 6.351, 7.84], [8.202, 0.136, 6.467], [4.425, 3.103, 7.737], [7.179, 9.641, 5.655], [0.771, 4.534, 8.55], [8.822, 2.155, 8.696], [4.677, 1.736, 8.575], [5.636, 4.287, 10.142], [8.435, 2.931, 7.329], [10.493, 9.219, 10.676], [6.764, 4.74, 12.455], [2.797, 6.325, 11.742], [3.42, 0.45, 10.894], [1.352, 7.004, 6.581], [7.817, 1.752, 6.344], [5.42, 7.312, 5.494], [9.778, 3.491, 6.629], [1.121, 1.582, 14.198], [3.579, 0.453, 6.138], [8.274, 2.554, 12.372], [2.006, 3.444, 6.519], [4.855, 8.476, 11.541], [9.753, 10.49, 5.987], [1.272, 7.04, 8.215], [3.445, 7.775, 11.99], [5.799, 8.831, 6.06], [4.662, 10.079, 11.443], [2.869, 7.014, 6.033], [2.515, 0.902, 12.122], [7.788, 0.97, 9.11], [6.238, 1.427, 8.899], [0.658, 9.84, 6.483], [8.208, 4.35, 10.343], [2.009, 0.063, 5.928], [10.415, 6.214, 10.395], [0.725, 9.852, 8.092], [8.086, 0.608, 10.623], [8.775, 10.338, 12.9], [3.978, 0.544, 7.716], [3.627, 3.347, 6.341], [10.323, 6.275, 12.021], [2.533, 9.974, 9.918], [5.976, 8.555, 7.653], [4.214, 4.76, 5.742], [7.401, 4.099, 7.852], [1.389, 6.227, 12.543], [9.505, 7.573, 12.495], [3.896, 1.711, 9.996], [8.218, 4.13, 11.965], [1.103, 5.897, 9.365], [8.917, 1.112, 11.912], [3.991, 5.241, 12.251], [1.011, 9.619, 9.631], [9.469, 4.979, 12.544], [4.566, 9.791, 5.577], [4.319, 6.324, 6.237], [10.487, 1.477, 11.68], [2.502, 5.911, 10.199], [6.77, 4.395, 23.974], [9.357, 2.642, 25.073], [4.106, 9.644, 25.066], [2.516, 4.417, 20.082], [9.359, 9.642, 25.07], [8.21, 0.895, 25.498], [5.36, 6.143, 23.49], [2.639, 6.144, 23.685], [1.523, 4.395, 23.977], [5.075, 6.142, 21.35], [3.35, 3.782, 15.072], [0.033, 2.583, 21.433], [9.356, 6.141, 25.072], [5.401, 4.398, 25.449], [6.373, 6.035, 19.778], [1.329, 4.396, 21.833], [0.15, 7.897, 25.439], [6.499, 7.89, 21.696], [9.037, 1.389, 21.377], [1.523, 7.895, 23.969], [0.385, 3.62, 16.728], [8.209, 4.395, 25.501], [3.456, 9.784, 20.315], [0.15, 4.39, 25.447], [2.45, 7.659, 18.03], [1.479, 1.059, 21.782], [2.458, 7.884, 20.195], [2.222, 0.878, 19.98], [5.966, 7.803, 18.032], [6.772, 7.89, 23.971], [3.935, 7.826, 21.683], [2.636, 2.647, 23.689], [6.134, 0.862, 21.794], [3.817, 2.168, 20.128], [1.093, 9.854, 19.206], [0.112, 2.637, 23.491], [5.315, 2.731, 21.333], [7.891, 6.141, 23.679], [4.027, 4.353, 21.473], [5.357, 2.653, 23.49], [6.773, 0.895, 23.971], [2.636, 9.645, 23.678], [9.838, 9.874, 18.182], [5.399, 0.896, 25.438], [7.736, 0.716, 20.104], [5.146, 9.483, 21.416], [8.21, 7.888, 25.498], [9.346, 4.243, 21.249], [7.885, 2.646, 23.684], [2.96, 7.898, 25.496], [6.283, 9.7, 19.789], [4.107, 2.646, 25.075], [1.194, 7.71, 21.722], [1.52, 0.894, 23.971], [8.565, 4.292, 18.23], [2.96, 0.893, 25.497], [1.197, 2.71, 19.728], [0.108, 9.646, 23.485], [5.4, 7.895, 25.442], [7.477, 7.965, 19.63], [7.728, 4.595, 20.126], [2.959, 4.398, 25.506], [4.108, 6.145, 25.075], [10.475, 6.065, 21.341], [5.359, 9.64, 23.482], [9.365, 5.843, 15.988], [5.939, 9.507, 15.381], [6.539, 4.462, 21.846], [0.115, 6.14, 23.492], [2.325, 9.356, 15.693], [0.15, 0.89, 25.445], [7.882, 9.642, 23.689], [6.802, 2.733, 19.945], [3.609, 6.207, 19.897], [8.463, 8.273, 17.794], [6.046, 8.103, 12.541], [8.387, 7.432, 16.179], [5.317, 3.094, 16.944], [1.82, 7.836, 16.418], [8.497, 8.524, 14.6], [0.489, 9.245, 13.875], [6.681, 7.018, 15.605], [3.663, 3.207, 16.733], [1.801, 6.446, 15.474], [4.067, 7.458, 16.007], [8.802, 9.408, 20.062], [4.314, 9.769, 17.476], [3.0, 1.68, 17.0], [9.316, 4.195, 16.636], [3.304, 3.588, 13.249], [8.431, 3.218, 15.613], [0.877, 0.048, 15.084], [0.156, 8.142, 16.737], [3.037, 4.254, 17.972], [5.17, 8.559, 16.696], [8.716, 0.981, 18.463], [1.15, 5.944, 19.758], [8.81, 6.54, 20.329], [10.422, 0.248, 16.545], [6.669, 8.183, 14.193]]}, "structure_after_r2SCAN": {"cell_angstrom": [10.5, 10.5, 31.0], "elements": "Si O Si O O Si Si O Si O O O O Si O Si O O O O Si O Si O O Si Si Si O O O O Si O O Si O O O Si O O O Si O Si O O O O O O O Si Si O O O O O O O Si Si Si O Si O O Si O O Hf Hf Hf Hf Hf O O O Hf Hf O Hf Hf O O O O O O Hf O O O O O O Hf Hf O Hf O O O O O O Hf O O O Hf O Hf O Hf Hf O O O O O Hf O Hf O O O O O Hf Hf O Hf Hf O O O O O O O O O O O O Ga O Tc O O O Tc O O O O O Tc Ga O Ga O O Tc O O O O Ga", "tags": "1111001010010000000001011110000101010010101000101011001100011111111100112221222221112211211212121111121211121212221211212212121212211221211121221111111111111111111111111111", "positions_angstrom": [[7.011, 4.758, 9.325], [4.805, 2.94, 12.498], [1.241, 1.814, 12.638], [1.729, 3.353, 12.459], [0.617, 8.298, 5.986], [5.634, 7.336, 8.666], [5.348, 4.274, 11.777], [6.863, 6.361, 9.116], [9.481, 8.918, 13.355], [8.092, 10.269, 8.062], [0.619, 5.64, 6.121], [5.037, 7.935, 10.01], [3.835, 1.949, 5.495], [0.667, 4.243, 6.951], [4.625, 6.351, 7.84], [8.202, 0.136, 6.467], [4.425, 3.103, 7.737], [7.179, 9.641, 5.655], [0.771, 4.534, 8.55], [8.822, 2.155, 8.696], [4.677, 1.736, 8.575], [5.626, 4.288, 10.155], [8.435, 2.931, 7.329], [10.452, 9.186, 10.643], [6.758, 4.722, 12.463], [2.784, 6.306, 11.749], [3.406, 0.466, 10.912], [1.352, 7.004, 6.581], [7.817, 1.752, 6.344], [5.42, 7.312, 5.494], [9.778, 3.491, 6.629], [1.033, 1.582, 14.205], [3.579, 0.453, 6.138], [8.27, 2.54, 12.37], [2.006, 3.444, 6.519], [4.824, 8.468, 11.521], [9.753, 10.49, 5.987], [1.272, 7.04, 8.215], [3.418, 7.764, 11.972], [5.799, 8.831, 6.06], [4.637, 10.072, 11.443], [2.869, 7.014, 6.033], [2.516, 0.917, 12.153], [7.788, 0.97, 9.11], [6.238, 1.427, 8.899], [0.658, 9.84, 6.483], [8.196, 4.334, 10.343], [2.009, 0.063, 5.928], [10.411, 6.203, 10.389], [0.725, 9.852, 8.092], [8.083, 0.605, 10.619], [8.747, 10.316, 12.89], [3.978, 0.544, 7.716], [3.627, 3.347, 6.341], [10.314, 6.259, 12.015], [2.497, 10.004, 9.945], [5.976, 8.555, 7.653], [4.214, 4.76, 5.742], [7.401, 4.099, 7.852], [1.374, 6.212, 12.544], [9.49, 7.554, 12.473], [3.897, 1.714, 9.999], [8.208, 4.116, 11.965], [1.104, 5.895, 9.365], [8.91, 1.096, 11.914], [3.979, 5.234, 12.264], [0.989, 9.622, 9.634], [9.464, 4.96, 12.536], [4.566, 9.791, 5.577], [4.319, 6.324, 6.237], [10.48, 1.453, 11.676], [2.498, 5.891, 10.203], [6.378, 4.447, 24.005], [8.966, 2.694, 25.103], [3.716, 9.696, 25.096], [2.168, 4.431, 20.144], [8.968, 9.693, 25.101], [7.819, 0.947, 25.529], [4.969, 6.194, 23.52], [2.248, 6.196, 23.716], [1.132, 4.447, 24.007], [4.73, 6.186, 21.381], [3.219, 3.67, 15.134], [-0.351, 2.639, 21.464], [8.965, 6.192, 25.102], [5.01, 4.449, 25.48], [6.02, 6.089, 19.795], [0.966, 4.445, 21.858], [-0.241, 7.948, 25.469], [6.13, 7.951, 21.713], [8.631, 1.489, 21.335], [1.132, 7.947, 23.999], [0.055, 3.546, 16.803], [7.818, 4.447, 25.531], [3.057, 9.837, 20.358], [-0.241, 4.442, 25.477], [2.239, 7.76, 18.095], [1.088, 1.111, 21.806], [2.132, 7.886, 20.26], [1.84, 0.941, 20.007], [5.683, 7.891, 18.014], [6.381, 7.941, 24.001], [3.58, 7.866, 21.716], [2.245, 2.698, 23.719], [5.746, 0.918, 21.807], [3.421, 2.272, 20.155], [0.688, 10.047, 19.117], [-0.279, 2.689, 23.521], [4.941, 2.79, 21.364], [7.5, 6.192, 23.709], [3.662, 4.404, 21.541], [4.966, 2.704, 23.52], [6.382, 0.946, 24.001], [2.245, 9.697, 23.708], [9.444, 9.992, 18.14], [5.008, 0.948, 25.468], [7.33, 0.799, 20.07], [4.773, 9.542, 21.441], [7.819, 7.939, 25.529], [8.977, 4.312, 21.284], [7.494, 2.698, 23.714], [2.569, 7.95, 25.526], [5.896, 9.751, 19.803], [3.716, 2.698, 25.106], [0.824, 7.762, 21.748], [1.13, 0.946, 24.002], [8.247, 4.289, 18.278], [2.568, 0.945, 25.527], [0.812, 2.776, 19.758], [-0.282, 9.698, 23.516], [5.009, 7.947, 25.472], [7.128, 8.034, 19.648], [7.364, 4.656, 20.171], [2.568, 4.45, 25.536], [3.717, 6.197, 25.105], [10.118, 6.116, 21.362], [4.968, 9.692, 23.513], [9.096, 5.809, 16.057], [5.83, 9.617, 15.249], [6.175, 4.52, 21.871], [-0.276, 6.192, 23.522], [2.038, 9.52, 15.891], [-0.241, 0.941, 25.475], [7.492, 9.694, 23.719], [6.404, 2.812, 19.958], [3.265, 6.216, 19.941], [8.192, 8.309, 17.81], [6.029, 8.073, 12.492], [8.24, 7.475, 16.199], [4.88, 2.681, 17.146], [1.59, 7.925, 16.495], [8.426, 8.467, 14.561], [0.428, 9.235, 13.895], [6.493, 7.172, 15.638], [3.292, 3.067, 16.822], [1.645, 6.559, 15.52], [3.831, 7.699, 15.956], [8.422, 9.512, 20.036], [4.278, 10.006, 17.328], [2.38, 1.673, 17.083], [9.003, 4.165, 16.702], [3.291, 3.546, 13.296], [8.096, 3.222, 15.669], [0.624, 0.097, 15.115], [-0.097, 8.153, 16.778], [2.767, 4.236, 17.989], [5.045, 8.699, 16.613], [8.282, 1.07, 18.409], [0.808, 5.992, 19.788], [8.453, 6.606, 20.354], [9.925, 0.249, 16.395], [6.584, 8.279, 14.164]]}, "run_times": ["melt and quench of 2 cells with the learned potential PET-MAD, 64 runs (172 atoms): 3,094 to 6,171 s each on 4 vCPUs (AMD EPYC, Intel Xeon).", "r²SCAN relaxation, 128 runs (172 atoms): 133 to 1,219 s each on 16 vCPUs (AMD EPYC, Intel Xeon).", "HSE06 single point, 4 runs (172 atoms): 680 to 1,584 s each on 16 vCPUs (AMD EPYC, Intel Xeon)."]}